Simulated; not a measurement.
{"formula": "NaPd3H2", "space_group": "Cmmm", "property": "plasma frequency and Fermi velocity", "method": {"name": "r²SCAN", "program": "The DFT code and BoltzTraP2 26.3.1", "known_error": "In our tests on 28 metals, its plasma frequencies missed the measured ones by 13% in the median and were mostly too high, most of all in the magnets Fe and FeSn, at 1.7 and 2.6 times the measured."}, "notes": ["BoltzTraP2 interpolated the bands from 469 irreducible k-points. The sums over the Fermi surface are at 300 K, without spin–orbit coupling. The plasma frequency is Drude's, unscreened. All electrons are taken to have one mean free path λ, which isn't calculated. Correlations that make electrons heavier are left out."], "values": {"plasma_frequency_eV": 4.42, "rms_fermi_velocity_1e5_m_per_s": 6.0, "resistivity_times_mean_free_path_1e-16_ohm_m2": 15.8, "lowest_plasma_frequency_eV": 3.49, "highest_plasma_frequency_eV": 5.46, "resistivity_times_mean_free_path_along_best_axis_1e-16_ohm_m2": 10.3, "resistivity_times_mean_free_path_along_worst_axis_1e-16_ohm_m2": 25.0}, "structure": {"cell": {"a": 5.649, "b": 8.585, "c": 2.819}, "sites": [["Na", "2a", 0, 0, 0], ["Pd", "2b", 0.5, 0, 0], ["Pd", "4f", 0.25, 0.25, 0.5], ["H", "4i", 0, 0.2852, 0]], "relaxed_in": "r²SCAN", "starting_structure": "a calculated one from the Materials Project"}, "ground_state": {"method": "r²SCAN", "program": "dft", "energy_above_hull_meV_per_atom": 17, "magnetic_order": "none"}, "notes_on_the_results": {"notes": ["The plasma frequency is 5.46 eV along c, 4.06 along b and 3.49 along a, with a root mean square of 4.42. On their own k-mesh, these sums have 0.24 states per eV and atom at the Fermi level.", "The resistivity times λ is 10.3 × 10⁻¹⁶ Ω m² along c, 18.8 along b and 25.0 along a, with a harmonic mean of 15.8."]}, "run_times": {"this_property": ["r²SCAN single point with band energies, 3 runs (6 atoms, 600 k-points): from 12 s (bands at 185 k-points) to 19 s (bands at 469 k-points) on 4 vCPUs (AMD EPYC), summing to 48 s.", "BoltzTraP2, band interpolation and Boltzmann transport, 2 runs (6 atoms, 5 bands): 13 s (185 irreducible k-points) and 16 s (469 irreducible k-points) on 4 vCPUs (AMD EPYC).", "Together these used 5.1 vCPU-minutes."]}}